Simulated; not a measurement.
{"formula": "TmRuGa3", "space_group": "Pm-3m", "property": "phonon-limited electrical resistivity", "method": {"name": "Harmonic phonons and their coupling to the electrons by linear response in r²SCAN, without spin–orbit coupling, and then the Boltzmann equation, whose result our own script scales to the converged plasma energy", "program": "our DFT code", "known_error": "In our tests it gave 0.35 to 1.6 times the measured resistivities of 37 compounds, and typically 0.85 times, but no crystal in those tests has 4f moments."}, "notes": ["The mesh of phonons stands for a supercell 13 Å wide. The electrons' smearing of 0.4 eV, with which the phonons were calculated, can hide a weak charge-density wave. For the sums over the Fermi surface, the phonons and their coupling were interpolated onto a much denser mesh.", "The wire is a square one along an edge of the cubic cell, whose walls scatter every electron diffusely. Wires in other directions may differ: in our two tests on cubic metals, they gave up to 7% more in NiAl, and about twice as much in ReO₃.", "The mean free path isn't scaled to the converged plasma energy, and its convergence with the mesh for the Fermi surface wasn't checked. With an eighth of the points on the mesh for the Fermi surface, the resistivity comes out within 1%, and the wire's differs by under 1%. The full mesh's density of states is within 3% of the converged one. The phonons' own mesh wasn't refined.", "The 4f moments of Tm, which would scatter the carriers too, are left out.", "In our tests on 20 superconductors, λ in r²SCAN was typically 1.5 times the value inferred from experiment.", "The remaining notes are on the crystal's structure and ground state.", "Tm is calculated as trivalent, with its 4f electrons held in the core, so their moment and levels are left out. Its PAW file is pslibrary's, regenerated with an added f projector that was set by agreement with VASP."], "structure": {"cell": {"a": 6.331}, "sites": [["Tm", "3c", 0, 0.5, 0.5], ["Ru", "3d", 0.5, 0, 0], ["Ga", "1b", 0.5, 0.5, 0.5], ["Ga", "8g", 0.2119, 0.2119, 0.2119]], "relaxed_in": "r²SCAN", "starting_structure": "a measured one from the Crystallography Open Database"}, "values": {"resistivity_300K_microohm_cm": 32, "resistivity_rise_300K_percent_per_K": 0.35, "resistivity_77K_microohm_cm": 5.7, "resistivity_of_8nm_wire_along_best_of_three_axes_300K_microohm_cm": 62, "current_weighted_mean_free_path_300K_nm": 7.0, "drude_lifetime_300K_fs": 11, "electronic_thermal_conductivity_by_wiedemann_franz_300K_W_per_m_K": 23, "plasma_energy_eV": 3.7, "root_mean_square_fermi_speed_1e6_m_per_s": 0.53, "states_of_both_spins_at_fermi_level_per_eV_per_atom": 0.32, "electron_phonon_coupling_lambda": 0.37, "transport_electron_phonon_coupling": 0.39, "phonon_energy_below_which_half_of_the_transport_coupling_lies_meV": 14, "phonon_energy_below_which_half_of_the_resistivity_at_77K_lies_meV": 12}, "ground_state": {"method": "r²SCAN", "program": "our DFT code", "energy_above_hull_meV_per_atom": 0, "magnetic_order_without_4f_moments": "none"}, "notes_on_the_results": {"notes": ["In μΩ cm, the resistivity is 1207 times the transport coupling, λ_tr, over the square of the plasma energy in eV, times 0.97 for how fully 300 K excites the phonons, and times 0.96 for the rest: the current favours the states that scatter least, and the bands change within kT of the Fermi level. The rise with temperature and the value at 77 K are by Ziman's formula, which at 77 K lay 10 to 80% above the full Boltzmann equation in our tests."]}, "run_times": {"this_property": ["Our DFT code, r²SCAN single point, 2 runs (15 atoms): 7 s (54 k-points) and 21 s (500 k-points) on 4 vCPUs (AMD EPYC).", "Our DFT code, r²SCAN relaxation (15 atoms, 256 k-points, 2 steps): 8 s on 16 vCPUs (AMD EPYC).", "Our DFT code, r²SCAN DFPT electron–phonon coupling with its ground state, Boltzmann resistivity and Eliashberg equations (15 atoms, 6×6×6 k-mesh, 2×2×2 q-mesh, 14×14×14 fine k- and q-mesh): 22 min on 60 vCPUs (Intel Xeon).", "Together these used 22 vCPU-hours."]}}